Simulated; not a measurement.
{"formula": "La2GeSi", "space_group": "Cmc2_1", "property": "electric field gradients and quadrupole couplings", "method": {"name": "r²SCAN", "program": "dft", "known_error": "In our tests on 74 crystals, 83 quadrupole couplings of various elements lay typically 10% from the measured ones, and within 25% four times in five, though small ones can be far off."}, "notes": ["The gradients are for atoms at rest. Vzz is the tensor's principal value of largest size. A coupling is the size of eQVzz/h, for the isotope's tabulated quadrupole moment Q (Stone, IAEA, INDC(NDS)-0833, 2021). A site's number counts its element's sites in the structure's order."], "caution": "Some of these results are doubtful; see the notes after them.", "values": {"sites": {"La1": {"Vzz_1e21_V_per_m2": 11.4, "asymmetry": 0.41, "Vzz_axis": "along b", "isotope": "139La", "quadrupole_coupling_size_MHz": 57.0, "highest_NQR_line_MHz": 12.0}, "La2": {"Vzz_1e21_V_per_m2": 3.4, "asymmetry": 0.63, "Vzz_axis": "along a", "isotope": "139La", "quadrupole_coupling_size_MHz": 16.9, "highest_NQR_line_MHz": 3.48}, "Ge": {"Vzz_1e21_V_per_m2": -9.89, "asymmetry": 0.64, "isotope": "73Ge", "quadrupole_coupling_size_MHz": 46.8, "highest_NQR_line_MHz": 7.55}, "Si": {"Vzz_1e21_V_per_m2": -3.97, "asymmetry": 0.6}}}, "structure": {"cell": {"a": 4.599, "b": 13.666, "c": 6.71}, "sites": [["La", "4a", 0, 0.049, 0], ["La", "4a", 0, 0.2258, 0.4974], ["Ge", "4a", 0, 0.4048, 0.188], ["Si", "4a", 0, 0.4038, 0.8087]], "relaxed_in": "r²SCAN", "starting_structure": "a calculated one from the Open Quantum Materials Database"}, "ground_state": {"method": "r²SCAN", "program": "dft", "energy_above_hull_meV_per_atom": 19, "magnetic_order": "none"}, "notes_on_the_results": {"notes": ["At Ge and Si, a coarser mesh of k-points may change the gradient by up to a quarter, or by 0.04 × 10²¹ V/m² where it is small."]}, "run_times": {"this_property": ["r²SCAN single point with electric field gradients, 2 runs (8 atoms): 12 s (900 k-points) and 37 s (1,980 k-points) on 16 vCPUs."]}}